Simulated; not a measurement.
{"formula": "RbGd3F10", "space_group": "P6_3mc", "property": "lattice thermal conductivity", "of": {"temperature_K": 600}, "method": {"name": "the phonons' Boltzmann equation with three-phonon, four-phonon and isotope scattering but none by spins, and wave-like tunnelling between branches, on forces from r²SCAN", "program": "The DFT code, phono3py 4.13 and FourPhonon 1.3, with our own scripts for the force constants", "known_error": "In our tests near 300 K, some in PBEsol, crystals that were too anharmonic for this method or had imaginary modes came out at 0.3 to 4 times the measured value."}, "notes": ["An element's sites are numbered in the order in which the structure lists them.", "Wavevectors q are in the reciprocal axes of the conventional cell.", "The remaining notes are on the crystal's structure and ground state.", "The gap of a halide in r²SCAN is typically 25 to 35% too narrow, by our tests.", "r²SCAN can choose the wrong magnetic order, or give one to a crystal that really has none."], "caution": "Some of these results are doubtful; see the notes after them.", "structure": {"cell": {"a": 8.334, "c": 13.619}, "sites": [["Rb", "2a", 0, 0, 0], ["Rb", "2b", "1/3", "2/3", 0.2528], ["Gd", "6c", 0.1741, 0.8259, 0.7466], ["Gd", "6c", 0.4939, 0.5061, 0.507], ["F", "2b", "1/3", "2/3", 0.4617], ["F", "2b", "1/3", "2/3", 0.7956], ["F", "6c", 0.1103, 0.8897, 0.2133], ["F", "6c", 0.1842, 0.8158, 0.5709], ["F", "6c", 0.222, 0.778, 0.0442], ["F", "6c", 0.4807, 0.5193, 0.682], ["F", "12d", 0.0028, 0.3373, 0.8767]], "relaxed_in": "r²SCAN", "starting_structure": "a measured one from the Crystallography Open Database"}, "values": {"conductivity_W_per_m_K": null}, "ground_state": {"method": "r²SCAN", "program": "dft", "energy_above_hull_meV_per_atom": 0, "magnetic_order": "antiferromagnetic", "kind_of_order_is_decided_in_this_method": false}, "notes_on_the_results": {"notes": ["The conductivity isn't settled, since at 600 K the calculated widths of its phonons are on average 8.7% of their frequencies, and we trust this perturbation theory only up to 8%. The fitted force constants give no imaginary phonon.", "The solution itself came to 1.01 W/(m K), as a mean over directions. That and the figures below may be far off, and count as no values. In our tests, crystals that were too anharmonic mostly came out at 0.4 to 0.9 times their measured conductivities, but CuI at 4 times. The force constants were fitted to the forces in 26 randomly displaced supercells, with Born charges found by perturbation theory with PBEsol, on the crystal as relaxed in that.", "By direction, the solution came to 1.02 W/(m K) in the plane of a and b, and 0.99 along c.", "The forces are those of the antiferromagnetic state that was calculated, at 0 K. Its spins then have less symmetry than the crystal, so the fit averages the force constants over their domains, and misses the harmonic forces by 0.1%. Heat that the spins carry is left out, and so is their scattering of phonons. That scattering would lower the lattice's part, above all where the spins are disordered. In our test at 300 K, MnF₂, MnO and MnTe, and NiO and Fe₂O₃ with a U, came out at 0.7 to 1.4 times their measured conductivities, but Cr₂O₃ at 3.4 times.", "The heat capacity is 2.74 MJ/(m³ K). In displacements as large as classical thermal motion's, the cubic forces are 26% of the harmonic ones. The strongest bonds set that figure, which says little of a loosely held atom. Over all the modes, most of which carry little heat, the phonons' widths are on average 8.7% of their frequencies. Four-phonon collisions make 23% of the scattering of those that carry the heat.", "Half of the heat is carried by phonons below 36 cm⁻¹, and nine tenths below 91, in a spectrum that reaches 523. Half is carried by free paths of over 12 nm, in modes that hold 0.39% of the heat capacity. Half is carried by phonons that are faster than 2.2 km/s, and half by those that live longer than 5.3 ps. These medians follow whichever modes still carry the heat, so more scattering can raise them.", "By frequency, in steps of 25 cm⁻¹ from zero, the shares of the heat are 26, 53, 8, 4, 2, 1, 1, 1 and 1%, with 4% above 225. By branch, counted from the lowest at each wavevector, the first 6 carry 27, 36, 11, 3, 4 and 1%, and the other 162 together 20%.", "These are the 8 modes with the largest shares of the heat on this mesh of 75 wavevectors, each with its number of equivalent wavevectors, its frequency, speed and lifetime, and their joint share: branch 2 at q = (1/5, 0, 1/3), ×12, 32 cm⁻¹, 2.5 km/s, 7.5 ps, 12.8%; branch 2 at q = (1/5, 0, 0), ×6, 23 cm⁻¹, 2.3 km/s, 11 ps, 9.2%; branch 1 at q = (1/5, 0, 0), ×6, 22 cm⁻¹, 2.2 km/s, 11 ps, 9.1%; branch 3 at q = (1/5, 0, 0), ×6, 43 cm⁻¹, 4.1 km/s, 3.0 ps, 8.2%; branch 1 at q = (1/5, 0, 1/3), ×12, 30 cm⁻¹, 2.2 km/s, 6.0 ps, 8.0%; branch 2 at q = (1/5, 1/5, 1/3), ×12, 43 cm⁻¹, 2.0 km/s, 4.5 ps, 4.1%; branch 2 at q = (0, 0, 1/3), ×2, 19 cm⁻¹, 2.2 km/s, 14 ps, 3.8%; branch 1 at q = (0, 0, 1/3), ×2, 19 cm⁻¹, 2.2 km/s, 14 ps, 3.8%. The modes nearest Γ also stand for the longer waves that the mesh misses, so their shares, and those of the lowest frequencies, depend on the mesh. The four-phonon rates are sampled at random, so the lifetime and share of a mode that is scattered mostly that way can be far off.", "It would be 19% higher without four-phonon scattering, 1% higher with one isotope of each element, and the same by relaxation times, which treat every collision as resisting the flow. Tunnelling between modes gives 55% of it, or 0.55 W/(m K), which is left out of the shares of the heat above. Our own correction for the longest sound waves, which phono3py's mesh samples poorly, gives 11% of the conductivity. In grains of 100 nm, whose walls scatter every phonon, it is 0.95 W/(m K), or 94% as much. That includes 0.56 W/(m K) of tunnelling, which was calculated again with the walls' scattering added to the modes' widths. Of the heat in those grains, tunnelling aside, half is carried below 40 cm⁻¹ and nine tenths below 106, and the lowest three branches carry 70%. With tunnelling, the conductivity within such a grain is 0.96 W/(m K) along a, 0.96 along b and 0.92 along c. Tunnelling isn't calculated again for the mean values without four-phonon scattering and with one isotope of each element, but is held at 0.55 W/(m K).", "By the fitted force constants, the lowest optical mode at Γ is 40 cm⁻¹, moving the atoms mostly perpendicular to c, with 53% of its kinetic energy on F (48% on F7) and 47% on Gd (33% on Gd2 and 14% on Gd1); and the lowest mode of the waves that double the cell, at A, is 28 cm⁻¹, moving the atoms mostly perpendicular to c, with 62% of its kinetic energy on Gd (35% on Gd2 and 27% on Gd1), 24% on F and 14% on Rb. Under 40 cm⁻¹ the fit can be off by tens of cm⁻¹, and can hide a weak instability. A mode can be low because its atoms are heavy, so these shares needn't show which atom is held most loosely.", "At 600 K its phonons are strongly damped. Heat then also shifts their frequencies, which is left out, and can change the value by a third or more.", "A separate calculation of its harmonic spectrum, by frozen waves, found no imaginary mode at its own wavevectors.", "The remaining notes are on the crystal's structure and ground state.", "The magnetic order is undecided, since the lowest states are too close to rank with confidence."]}, "run_times": {"this_property": ["Drawing of randomly displaced supercells: 7 s on 4 vCPUs (Intel Xeon).", "r²SCAN single point, 30 runs (spin-polarised): from 49 s (224 atoms, 1 k-point) to 6.7 min (280 atoms, 4 k-points) on 16 vCPUs, summing to 58 min.", "PBEsol single point, 2 runs (56 atoms, spin-polarised): 29 s (18 k-points) and 99 s (75 k-points) on 16 vCPUs (AMD EPYC).", "PBEsol relaxation (56 atoms, 18 k-points, spin-polarised, 5 steps): 43 s on 16 vCPUs (AMD EPYC).", "PBEsol single point with band energies, 2 runs (56 atoms, 75 k-points, spin-polarised): 2.1 min (bands at 30 k-points) and 4.1 min (bands at 72 k-points) on 16 vCPUs (AMD EPYC).", "PBEsol DFPT permittivity and Born charges with their ground state (56 atoms, 18 k-points, further k-points of its own for the field's response, spin-polarised): 4.1 min on 16 vCPUs (AMD EPYC).", "phono3py and FourPhonon, phonon Boltzmann transport with three-phonon scattering and randomly sampled four-phonon processes, after a fit of force constants to given forces (56 atoms, 75 three-phonon q-points): 6.0 min on 16 vCPUs (AMD EPYC).", "Together these used 21 vCPU-hours."]}}